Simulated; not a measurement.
{"material": "Cmcm ScGe₂(010) on Fd-3m PrMg₂(100)", "family": "joints between two conductors", "design": {"substrate": "PrMg2", "film": "ScGe2", "fit": 1}, "method": "One abrupt interface between two stoichiometric slabs in vacuum, at 0 K, with the film strained to the substrate. Indices are on the axes of each space group's standard setting. Each crystal was relaxed beforehand in r²SCAN+rVV10 in VASP. The learned potential PET-MAD ranked its faces and endings, and with D3 chose the arrangement, and but for magnetic metals and some other magnets set the film's thinning and inner displacements and each slab's far face, which DFT holds as they are. r²SCAN+rVV10 in our DFT code (PAW, 480 eV, dipole correction) relaxed up to 6 Å on each side of the interface, and the same atoms of each slab alone, for up to three pairs of endings. The values are those of the pair with the highest work of separation less the cost of its two cuts, which is the potential's less what the bare slabs gain in DFT.", "check_against_measurements": {"summary": "The works were compared with published values for 30 pairs. The 6 pairs of solid elements, whose values rest on estimated surface energies, were 0.27 J/m² off (root mean square), but the 24 of a metal on a carbide, nitride or boride, mostly measured as liquid drops and then raised by 28% (the median by which the solid metals' calculated surface energies exceed their liquids' measured surface tensions), were 1.3 J/m² too high on average, and their differences hardly beat predicting none (1.15 against 1.26 J/m²). The work functions of 41 faces, nearly all of elements, were 0.31 eV off, and 0.11 eV too low on average. Works between other compounds, and the distance, are unchecked. About a fifth of the library was added after this comparison: most of its magnets, ordered alloys and semimetals, every crystal of over 24 atoms, and those with Pr, Nd or a noble gas.", "properties": {"work of separation": {"bar": "missed, with an error in a change of 1.18 J/m², against a bar of 0.45 and 1.44 for predicting no change", "least_change_taken_as_resolved": "1.45 J/m²"}, "contact potential": {"bar": "missed, with an error in a change of 0.41 eV, against a bar of 0.30 and 0.82 for predicting no change", "least_change_taken_as_resolved": "0.45 eV"}}}, "warnings": ["The 4f electrons of Pr are held in the core, as for a trivalent atom, by pslibrary's PAW files with an added f projector that was set by agreement with VASP.", "Nothing tests how far the two crystals would react in time, or whether this interface could be grown. Other faces, endings or oxygen contents can give very different values."], "caution": "Some of these results are doubtful; see the notes after them.", "substrate": {"formula": "PrMg2", "space_group": "Fd-3m", "lattice_lengths_A": [8.689, 8.689, 8.689], "face": "(100)", "cells_in_the_ending": 1, "outer_planes_before_relaxing": "Pr, Mg₂ at 1.1 Å, Pr at 2.2 Å", "on_the_relaxed_bare_face": "each element's outermost atom lies at a depth of 0.0 Å for Pr and 0.7 Å for Mg", "bare_work_function_eV": 3.08}, "film": {"formula": "ScGe2", "space_group": "Cmcm", "lattice_lengths_A": [3.868, 14.955, 3.777], "face": "(010)", "cells_in_the_ending": 1, "outer_planes_before_relaxing": "Ge₂, Sc at 2.2 Å, Ge at 2.9 Å", "on_the_relaxed_bare_face": "each element's outermost atom lies at a depth of 0.0 Å for Ge and 2.2 Å for Sc", "note": "The lattice lengths are the unstrained crystal's, and the bare levels the strained film's.", "bare_work_function_eV": 5.06}, "fit": "5 cells of ScGe₂(010) on 2 of PrMg₂(100), with [201] along [001], in 75.5 Å² and 96 atoms; the film is strained by +2.9% and +0.5% in the plane and −1.3% along its normal", "values": {"work_of_separation_J_per_m2": 2.89, "shortest_distance_across_A": 2.72, "contact_potential_eV": 1.97}, "standard_errors": {}, "definitions": {"work_of_separation_J_per_m2": "The energy to part the interface into two relaxed slabs, with the film still strained.", "shortest_distance_across_A": "The shortest distance between an atom of the substrate and one of the film.", "contact_potential_eV": "The film's work function less the substrate's, on the bare faces that join."}, "search": ["the learned potential PET-MAD, with D3's dispersion, relaxed 72 placings of 6 pairs of endings, and has a work of separation of 2.77 J/m² for this one", "PrMg₂ ends, before relaxing and in one cell of its face, in Pr, Mg₂ at 1.1 Å, Pr at 2.2 Å", "ScGe₂ ends, before relaxing and in one cell of its face, in Ge₂, Sc at 2.2 Å, Ge at 2.9 Å", "the potential has no spin, and was given La in place of Pr"], "other_endings": ["in the same DFT with PrMg₂ ending in Mg₂, Pr at 1.1 Å, Mg₂ at 2.2 Å, which ranks 0.31 J/m² behind: contact potential +1.52 eV and work of separation 2.65 J/m², with a bare work function of 3.54 eV for PrMg₂ and Ge–Mg nearest across (its joined cell's furthest atom, of Pr, moved 0.55 Å)", "in the same DFT with ScGe₂ ending in Sc, Ge at 0.7 Å, Ge at 2.4 Å, which ranks 1.31 J/m² behind: contact potential −0.20 eV and work of separation 1.58 J/m², with a bare work function of 2.88 eV for ScGe₂ and Ge–Mg nearest across (its joined cell's furthest atom, of Ge, moved 2.15 Å; less sure, for a rearranged joined cell)"], "bonding": "shortest distance across 2.72 Å (Ge–Mg, the film's atom first); contacts within 1.17 times their covalent radii and 0.7 Å of both atoms' shortest: Ge–Mg 11.9 per nm² at 2.72–3.03 Å, Ge–Pr 21.2 per nm² at 2.85–3.56 Å", "structure": {"cell_A": [[6.144, 6.144, 0.0], [-6.144, 6.144, 0.0], [0.0, 0.0, 40.32]], "symbols": "Mg Mg Pr Mg Mg Pr Mg Mg Pr Mg Mg Pr Mg Mg Pr Mg Mg Pr Mg Mg Pr Mg Mg Pr Mg Mg Pr Mg Mg Pr Mg Mg Pr Mg Mg Pr Sc Ge Ge Sc Ge Ge Sc Ge Ge Sc Ge Ge Sc Ge Ge Sc Ge Ge Sc Ge Ge Sc Ge Ge Sc Ge Ge Sc Ge Ge Sc Ge Ge Sc Ge Ge Sc Ge Ge Sc Ge Ge Sc Ge Ge Sc Ge Ge Sc Ge Ge Sc Ge Ge Sc Ge Ge Sc Ge Ge", "substrate_atoms": 36, "positions_from_the_learned_potential_A": [[1.54, 3.07, 7.19], [-1.55, 9.22, 7.19], [-3.08, 6.14, 8.23], [-0.0, 4.63, 9.26], [-0.01, 1.52, 9.26], [3.07, 3.08, 10.23], [-1.54, 6.14, 11.43], [-4.61, 6.15, 11.43], [-0.0, 3.07, 12.52], [-3.07, 7.68, 13.61], [3.07, 4.61, 13.61], [6.12, 6.15, 14.69], [1.58, 3.11, 15.81], [-1.48, 9.26, 15.78], [-2.89, 6.15, 16.54], [0.1, 4.69, 17.99], [0.01, 1.51, 17.96], [-2.99, 9.03, 19.29], [1.54, 9.21, 7.19], [-1.55, 3.07, 7.19], [3.06, 6.14, 8.23], [-0.0, 10.77, 9.26], [-0.01, 7.66, 9.26], [3.07, 9.22, 10.23], [4.61, 6.14, 11.43], [1.54, 6.15, 11.43], [-0.0, 9.22, 12.52], [3.07, 7.68, 13.61], [-3.07, 4.61, 13.61], [-0.03, 6.13, 14.75], [1.59, 9.19, 15.8], [-1.48, 3.04, 15.82], [3.19, 6.13, 17.09], [0.06, 10.7, 18.03], [0.02, 7.66, 17.88], [-3.1, 3.32, 19.34], [0.55, 9.67, 33.13], [1.78, 7.21, 32.93], [-0.06, 7.82, 31.09], [1.17, 5.36, 30.4], [1.79, 7.21, 28.26], [-0.67, 5.98, 28.23], [-0.06, 7.83, 26.06], [2.4, 9.05, 25.39], [-0.65, 5.95, 23.62], [1.72, 7.21, 22.67], [1.73, 6.55, 19.81], [0.03, 8.67, 20.49], [-0.68, 5.98, 33.13], [0.55, 3.52, 32.93], [-1.29, 4.13, 31.09], [-0.06, 1.67, 30.4], [0.56, 3.52, 28.26], [-1.9, 2.29, 28.23], [-1.29, 4.14, 26.06], [1.17, 5.37, 25.39], [-1.9, 2.27, 23.83], [0.61, 3.48, 22.95], [0.18, 3.03, 20.21], [-0.33, 5.38, 20.87], [-1.91, 2.3, 33.13], [5.46, 5.98, 32.93], [3.62, 6.59, 31.09], [-1.29, 10.28, 30.4], [5.47, 5.98, 28.26], [3.02, 4.75, 28.23], [3.63, 6.6, 26.06], [-0.06, 1.68, 25.39], [3.02, 4.78, 23.89], [5.47, 5.94, 23.06], [4.82, 5.8, 20.12], [-1.67, 1.86, 21.41], [3.01, 4.75, 33.13], [-1.91, 8.44, 32.93], [2.4, 2.9, 31.09], [-2.52, 6.59, 30.4], [-1.9, 8.44, 28.26], [-4.36, 7.21, 28.23], [2.4, 2.91, 26.06], [-1.29, 10.28, 25.39], [-4.37, 7.22, 23.67], [-1.89, 8.44, 22.93], [-2.58, 6.42, 21.0], [2.94, 4.74, 21.52], [-4.37, 7.21, 33.13], [-3.14, 4.75, 32.93], [-4.98, 5.36, 31.09], [2.39, 9.05, 30.4], [-3.13, 4.75, 28.26], [0.56, 9.67, 28.23], [-4.97, 5.37, 26.06], [-2.52, 6.6, 25.39], [0.54, 9.61, 23.65], [-3.18, 4.74, 23.15], [0.97, 11.02, 21.05], [-4.17, 6.2, 19.1]], "relaxed_positions_A": [[1.54, 3.07, 7.19], [-1.55, 9.22, 7.19], [-3.08, 6.14, 8.23], [-0.0, 4.63, 9.26], [-0.01, 1.52, 9.26], [3.07, 3.08, 10.23], [-1.54, 6.14, 11.43], [-4.61, 6.15, 11.43], [0.0, 3.07, 12.52], [-3.07, 7.68, 13.61], [3.07, 4.61, 13.61], [6.12, 6.16, 14.65], [1.6, 3.12, 15.83], [-1.5, 9.25, 15.81], [-2.91, 6.13, 16.58], [0.13, 4.7, 18.02], [0.0, 1.55, 18.01], [-2.93, 8.95, 19.37], [1.54, 9.21, 7.19], [-1.55, 3.07, 7.19], [3.06, 6.14, 8.23], [-0.0, 10.77, 9.26], [-0.01, 7.66, 9.26], [3.07, 9.22, 10.23], [4.61, 6.14, 11.43], [1.54, 6.15, 11.43], [0.0, 9.22, 12.52], [3.07, 7.68, 13.61], [-3.07, 4.61, 13.61], [0.05, 6.14, 14.71], [1.6, 9.18, 15.81], [-1.5, 3.04, 15.84], [3.2, 6.14, 17.15], [0.04, 10.71, 18.02], [0.03, 7.66, 17.9], [-3.07, 3.3, 19.34], [0.45, 9.64, 33.19], [1.68, 7.18, 32.99], [-0.16, 7.79, 31.15], [1.07, 5.33, 30.46], [1.69, 7.18, 28.32], [-0.77, 5.95, 28.29], [-0.16, 7.79, 26.12], [2.3, 9.02, 25.45], [-0.76, 5.92, 23.68], [1.64, 7.14, 22.74], [1.74, 6.62, 19.84], [0.04, 8.63, 20.58], [-0.78, 5.95, 33.19], [0.45, 3.49, 32.99], [-1.39, 4.1, 31.15], [-0.16, 1.64, 30.46], [0.46, 3.49, 28.32], [-1.99, 2.26, 28.29], [-1.38, 4.11, 26.12], [1.07, 5.34, 25.45], [-2.0, 2.24, 23.86], [0.53, 3.47, 23.01], [0.21, 3.11, 20.25], [-0.3, 5.45, 20.86], [-2.0, 2.26, 33.19], [5.37, 5.95, 32.99], [3.53, 6.56, 31.15], [-1.39, 10.24, 30.46], [5.38, 5.95, 28.32], [2.92, 4.72, 28.29], [3.53, 6.57, 26.12], [-0.16, 1.65, 25.45], [2.93, 4.74, 23.92], [5.38, 5.92, 23.04], [4.71, 5.95, 20.03], [-1.64, 1.95, 21.45], [2.91, 4.72, 33.19], [-2.01, 8.41, 32.99], [2.3, 2.87, 31.15], [-2.62, 6.56, 30.46], [-2.0, 8.4, 28.32], [-4.45, 7.18, 28.29], [2.3, 2.88, 26.12], [-1.38, 10.25, 25.45], [-4.45, 7.19, 23.71], [-1.96, 8.4, 22.97], [-2.6, 6.37, 21.09], [2.93, 4.79, 21.51], [-4.46, 7.18, 33.19], [-3.23, 4.72, 32.99], [-5.07, 5.33, 31.15], [2.3, 9.02, 30.46], [-3.23, 4.72, 28.32], [0.46, 9.64, 28.29], [-5.07, 5.34, 26.12], [-2.61, 6.56, 25.45], [0.44, 9.58, 23.74], [-3.3, 4.69, 23.15], [0.83, 11.05, 20.99], [-4.17, 6.19, 19.14]], "largest_force_eV_per_A": 0.078}, "notes_on_the_results": {"warnings": ["The joined cell has rearranged, moving an atom of Ge in ScGe₂ by 2.5 Å, and another search could end elsewhere.", "The crystals have begun to react or mix, and the values include that. These atoms have lost at least half of their shortest bonds to their own crystal, and are bonded to the other: 1 Ge of ScGe₂ (from Sc to Mg)."]}, "run_times": ["structure search with the learned potential PET-MAD and D3 (96 atoms): 314 s on 16 vCPUs (AMD EPYC).", "r²SCAN+rVV10 relaxation of a slab in our DFT code, 7 runs (36 to 96 atoms): 28 to 280 s each on 16 vCPUs (AMD EPYC, Intel Xeon).", "r²SCAN+rVV10 single point of a slab in our DFT code, 7 runs (36 to 96 atoms): 33 to 247 s each on 16 vCPUs (AMD EPYC, Intel Xeon)."]}